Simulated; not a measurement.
{"formula": "La2H4Se", "space_group": "R-3m", "property": "electric field gradients and quadrupole couplings", "method": {"name": "r²SCAN", "program": "dft", "known_error": "In our tests on 74 crystals, 83 quadrupole couplings of various elements lay typically 10% from the measured ones, and within 25% four times in five, though small ones can be far off."}, "notes": ["The gradients are for atoms at rest. Vzz is the tensor's principal value of largest size. A coupling is the size of eQVzz/h, for the isotope's tabulated quadrupole moment Q (Stone, IAEA, INDC(NDS)-0833, 2021). A site's number counts its element's sites in the structure's order.", "Our tests had no ²H.", "The remaining notes are on the crystal's structure and ground state.", "The gap in r²SCAN is typically 20 to 30% too narrow, by our tests."], "structure": {"cell": {"a": 4.054, "c": 22.741}, "sites": [["La", "6c", 0, 0, 0.2431], ["H", "6c", 0, 0, 0.1361], ["H", "6c", 0, 0, 0.4328], ["Se", "3a", 0, 0, 0]], "relaxed_in": "r²SCAN", "starting_structure": "a calculated one, made by putting other elements into a structure from the Materials Project or the Crystallography Open Database and relaxing it with the learned potential PET-OMat"}, "values": {"sites": {"La": {"Vzz_1e21_V_per_m2": 6.26, "asymmetry": 0.0, "Vzz_axis": "along c (towards a neighbouring H)", "isotope": "139La", "quadrupole_coupling_size_MHz": 31.2, "highest_NQR_line_MHz": 6.68}, "H1": {"Vzz_1e21_V_per_m2": 0.126, "asymmetry": 0.0, "isotope": "2H", "quadrupole_coupling_size_MHz": 0.0087, "highest_NQR_line_MHz": 0.0065}, "H2": {"Vzz_1e21_V_per_m2": -0.4, "asymmetry": 0.0, "isotope": "2H", "quadrupole_coupling_size_MHz": 0.028, "highest_NQR_line_MHz": 0.021}, "Se": {"Vzz_1e21_V_per_m2": 1.11, "asymmetry": 0.0}}}, "ground_state": {"method": "r²SCAN", "program": "dft", "energy_above_hull_meV_per_atom": 0, "magnetic_order": "none"}, "run_times": {"this_property": ["r²SCAN single point with electric field gradients (7 atoms, 392 k-points): 10 s on 4 vCPUs (Intel Xeon)."]}}